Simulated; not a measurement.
{"formula": "Zn2TeSe", "space_group": "P-4m2", "property": "Pockels effect", "method": {"name": "r²SCAN perturbation theory for χ⁽²⁾, the Raman tensors and the Born charges, and r²SCAN+rVV10 finite displacements for the vibrations at Γ, in a clamped cell at 0 K and at low optical frequency", "program": "The DFT code, with our own scripts for combining those by Veithen, Gonze and Ghosez's formula", "known_error": "In our tests on three crystals whose gaps in r²SCAN are under 1.5 eV, CdSe's r was 0.9 times the measured one, GaAs's 1.4 times, and CuCl's had the wrong sign."}, "notes": ["r is in Voigt's notation, with x, y and z along a, b and c. Symmetry gives the entries that aren't listed, and all change sign in the inverted crystal.", "Each largest value is over all polarisations of the light and directions of the field. The field's sense, which isn't given, is the one that makes r positive, and its parts' signs follow that.", "A field E changes the refractive index n by −n³rE/2.", "The values leave out spin–orbit coupling.", "The remaining notes are on the crystal's structure and ground state.", "The gap in r²SCAN+rVV10 is typically 20 to 30% too narrow, by our tests.", "With spin–orbit coupling a gap in r²SCAN+rVV10 is usually too narrow, so it needn't be nearer the real one than the gap without."], "caution": "The crystal's structure or ground state is in some doubt; see the notes after the results.", "structure": {"cell": {"a": 4.152, "c": 5.847}, "sites": [["Zn", "2g", 0, 0.5, 0.2686], ["Te", "1a", 0, 0, 0], ["Se", "1c", 0.5, 0.5, 0.5]], "relaxed_in": "r²SCAN+rVV10", "starting_structure": "an ordered model of a disordered alloy, made by putting other elements into a structure from the Materials Project or the Crystallography Open Database and relaxing it with the learned potential PET-OMat"}, "values": {"largest_r_pm_per_V": 3.21, "largest_n3r_pm_per_V": 61.7, "largest_n3r_over_the_permittivity_along_the_field_pm_per_V": 6.16, "of_the_largest_r": {"light_polarised": "at θ = 54° from z and φ = 0° from x", "field": "at θ = 56° from z and φ = 0° from x", "electrons_part_pm_per_V": 3.1, "ions_part_pm_per_V": 0.11, "clamped_permittivity_along_the_field": 10.0, "vibrations_that_give_most": [{"frequency_cm-1": 196, "part_pm_per_V": 0.07, "kinetic_energy": "55% on Se and 43% on Zn"}, {"frequency_cm-1": 195, "part_pm_per_V": 0.05, "kinetic_energy": "53% on Zn and 43% on Se"}, {"frequency_cm-1": 190, "part_pm_per_V": 0.02, "kinetic_energy": "63% on Zn and 37% on Te"}]}, "r_pm_per_V": {"r51": -2.79, "r13": -2.74}, "electrons_parts_pm_per_V": {"r51": -2.69, "r13": -2.68}, "ions_parts_pm_per_V": {"r51": -0.11, "r13": -0.06}, "refractive_indices_for_light_polarised": {"across c": 2.68, "along c": 2.679}}, "ground_state": {"method": "r²SCAN+rVV10", "program": "dft", "energy_above_hull_meV_per_atom": 25, "magnetic_order": "none"}, "notes_on_the_results": {"notes": ["The electrons' response keeps r²SCAN's own gap, which is about 1.5 eV on its k-mesh, though a mesh can miss the band edges. The cell is clamped, as above its acoustic resonances, so the part that a piezoelectric strain adds is left out.", "The product n³r is largest for about the same light and field as r.", "The ratio of n³r to the clamped permittivity along the field is largest for about the same light and field as r.", "The remaining notes are on the crystal's structure and ground state.", "Another structure of this formula, one from Alexandria in space group I-42d, lies 11 meV per atom below the crystal."]}, "run_times": {"this_property": ["r²SCAN DFPT Raman tensors and χ⁽²⁾ with their ground state (4 atoms, 144 k-points, 968-point k-mesh for the density and further k-points of its own for the field's response): 2.1 min on 16 vCPUs (AMD EPYC).", "r²SCAN+rVV10 finite-difference Γ-point phonons with their ground state (4 atoms, 216 k-points): 17 s on 16 vCPUs (AMD EPYC 9R45).", "r²SCAN DFPT permittivity and Born charges with their ground state (4 atoms, 216 k-points, 1,000-point k-mesh for the density and further k-points of its own for the field's response): 64 s on 4 vCPUs (AMD EPYC).", "Together these used 42 vCPU-minutes."]}}